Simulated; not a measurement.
{"title": "Electromigration barriers: the Ti vacancy on TiSi2(100)", "crystal": {"formula": "TiSi2", "structure": "C54", "space group": "Fddd (70)", "r²SCAN conventional cell's edges in Å, and its angles": [4.779, 8.228, 8.522, 90.0, 90.0, 90.0]}, "face": "An ideal cut, bare and relaxed, with no search for a reconstruction or segregation. It has Si and Ti outermost.", "method": "Plane-wave PAW DFT, in a periodic slab of 144 atoms, 8.3 Å thick, with its lowest layers held, about 15 Å of vacuum and a dipole correction, at the perfect crystal's lattice at 0 K, with no spin–orbit coupling or zero-point energy. The learned potential PET-MAD proposed the starting structures, and gives none of the values. Structures and vibrations are r²SCAN's, without spin, with 0.25 eV of Gaussian smearing and k-points about 0.23 Å⁻¹ apart. Energies are single points on an interpolated mesh that is twice as fine, extrapolated from 0.15 eV of smearing to none, each with a search for lower electronic and magnetic states at 0.35 Å⁻¹. PBEsol and RPBE take those structures, scaled to their own volumes of the crystal. The smooth cutoff's middle is 360 eV in r²SCAN and 360 eV in the others. In our usual cell, of 96 sites, the defect came too near its own image, so the whole search was repeated in this wider one. The runs below include every cell's, and our tests of size began from the usual cells. The chemical potentials come from a bulk cell of 96 sites. The vibrations of form 2, form 4 and form 3 were run separately, in 33 minutes on an H100, and aren't among its listed runs.", "lab_check": "This method missed its lab check. The main method differed from 11 measured barriers of a metal's own adatom, on faces of Al, Cu, Ir, Rh and W, by 22% on average (9 too high), and gave no value for 1 more. Our limit for passing is 20%. Vacancies, formation energies and compounds' faces are unchecked.", "our_tests": "In r²SCAN, on pure metals, larger slabs moved 47 defects' easiest barriers on average by 5% of their mean size (0.29 eV at most, and 8 by over 10%), their formation energies by 10% (0.22 eV, and 22), and 39 activation energies by 4% (0.28 eV, and 7). Denser k-points moved barriers and activation energies by under 1% on average, and δD's prefactor by up to twofold. Compounds' faces weren't tested so. A search can miss a lower form or route. ", "about": "As this defect travels it carries 1 Ti atom the other way. A migration barrier is the highest saddle of the lowest route found on which the defect advances without end, over the lowest form that has the same atoms, which needn't lie on that route. How much it carries depends on its number too, so the activation energy adds its formation energy, with atoms taken from or given to the bulk. That is an effective energy at 300 °C, with the chemical potentials that the bulk's single defects set at the exact composition. δD is its number per area in equilibrium, with its vibrations' entropy, times its diffusion coefficient and an atom's volume, on a terrace with no steps or thermal expansion. Neither δD nor the activation energy is given where it forms for under 0.15 eV in this slab, since a face with so cheap a defect wouldn't stay as it was cut. Rates are from classical harmonic transition-state theory, with the forms in equilibrium with each other, and are poor for barriers under about 0.15 eV. All methods use r²SCAN's vibrations of all the free atoms, in which any mode under 0.9 THz counts as that, but for a saddle's unstable one. Diffusion is that of a walk on the listed hops. A hop with no prefactor of its own takes that of r²SCAN's limiting one, and a form with no vibrations of its own takes the entropy of r²SCAN's lowest. The walk's count of parallel paths can be threefold off. The temperatures stand for a working chip, an accelerated test and the hottest step in making its wiring, at zero pressure. The current's force isn't calculated here. Lengths are in Å, volumes in Å³, charges in e and moments in μB. Bader charges are rough, and are left out where the program found their basins unstable.", "search": {"about": "The potential tried hops of near atoms of either element into an empty site, and of two in a chain where one alone fell back. The defect had to stay within about 5 Å across, with at most three further misplaced atoms or empty sites, and no deeper than 1.6 Å. That width left out its displaced neighbours. A second search, from another seed, went on from the first. It sought no saddle over 7 eV. r²SCAN screened the likely hops by single points, and refined the lowest routes by climbing-image elastic bands.", "on the potential": {"forms": 270, "elastic bands": 825}, "in r²SCAN": {"single points": 67, "relaxations": 10, "elastic bands": 8}}, "supercell": [[11.4295, -11.8382, 0.0], [6.3389, 11.8382, 0.0], [0.0, 0.0, 23.0]], "top layers of the clean face, in r²SCAN": {"Si": {"mean Bader charge": -0.62, "mean moment": 0.0}, "Ti": {"mean Bader charge": 1.21, "mean moment": 0.0}}, "forms, with energies over each method's lowest": [{"form": 1, "energy, eV": {"r²SCAN": 0.0, "PBEsol": 0.01, "RPBE": 0.0}, "in r²SCAN": {"parts": [{"part": "Ti vacancy", "site's depth under the top": 0.0, "neighbours": {"Si": "1 at 2.15, 1 at 2.24, 1 at 2.30, 1 at 2.71, 1 at 2.96, 1 at 3.29"}, "neighbours in the perfect cell": {"Si": "2 at 2.45, 2 at 2.50, 2 at 2.72"}, "neighbours' mean Bader charges": {"Si": -0.42}}], "other atoms far off any site, with that distance": [["Si", 1.07], ["Si", 0.66], ["Si", 0.61]], "structure": {"elements, in order": "Si36Ti18Si60Ti29", "positions": [[2.0328, 0.9618, 6.5], [4.098, 4.9573, 6.5], [3.994, 1.9978, 7.6947], [2.1368, 3.9213, 7.6947], [5.0982, 3.9213, 8.8893], [12.4621, -9.8404, 8.8893], [7.7475, -4.9573, 6.5], [9.8127, -0.9618, 6.5], [9.7087, -3.9213, 7.6947], [7.8515, -1.9978, 7.6947], [10.8129, -1.9978, 8.8893], [6.7473, -3.9213, 8.8893], [7.9556, 0.9618, 6.5], [10.0208, 4.9573, 6.5], [9.9168, 1.9978, 7.6947], [8.0596, 3.9213, 7.6947], [11.021, 3.9213, 8.8893], [6.9554, 1.9978, 8.8893], [8.1636, 6.8809, 6.5], [3.89, -0.9618, 6.5], [3.786, -3.9213, 7.6947], [1.9288, -1.9978, 7.6947], [4.8902, -1.9978, 8.8893], [7.1634, 7.9169, 8.8893], [13.6703, -4.9573, 6.5], [15.7355, -0.9618, 6.5], [15.6315, -3.9213, 7.6947], [13.7743, -1.9978, 7.6947], [5.3062, 9.8404, 8.8893], [12.6701, -3.9213, 8.8893], [13.8783, 0.9618, 6.5], [9.6047, -6.8809, 6.5], [9.5007, -9.8404, 7.6947], [7.6435, -7.9169, 7.6947], [10.6049, -7.9169, 8.8893], [12.8781, 1.9978, 8.8893], [11.5335, -8.8787, 6.5], [0.0, 0.0, 7.6947], [2.9614, 0.0, 8.8893], [5.8188, -2.9596, 6.5], [5.7147, -5.9191, 7.6947], [8.6761, -5.9191, 8.8893], [6.0268, 2.9596, 6.5], [5.9228, 0.0, 7.6947], [8.8842, 0.0, 8.8893], [6.2348, 8.8787, 6.5], [6.1308, 5.9191, 7.6947], [9.0922, 5.9191, 8.8893], [11.7415, -2.9596, 6.5], [11.6375, -5.9191, 7.6947], [3.1694, 5.9191, 8.8893], [11.9496, 2.9596, 6.5], [11.8455, 0.0, 7.6947], [14.8069, 0.0, 8.8893], [12.5537, -6.9065, 10.0837], [5.0056, 0.9663, 10.056], [2.0529, 0.942, 11.3044], [4.1154, 4.9885, 11.2625], [4.0203, 1.9459, 12.4759], [2.3419, 3.8393, 12.3693], [5.0261, 4.053, 13.7614], [1.0331, 1.5105, 14.1879], [12.4934, -7.7203, 14.3404], [5.1159, 0.9566, 14.8622], [6.8358, -0.9768, 10.0425], [10.7255, -4.9195, 10.0581], [7.7229, -4.9776, 11.2644], [9.835, -0.9295, 11.2838], [9.6178, -3.8785, 12.4271], [7.8455, -1.9362, 12.4745], [10.677, -1.9492, 13.7217], [6.8528, -3.9593, 13.6239], [6.7904, -0.8036, 14.9131], [10.5431, -4.4281, 14.6287], [7.049, 4.9423, 10.0535], [10.9393, 0.9821, 10.0826], [7.9469, 0.9299, 11.2705], [9.9874, 4.9828, 11.2985], [9.7644, 2.068, 12.4], [8.022, 3.9572, 12.5018], [10.9005, 4.0991, 13.8542], [7.0162, 1.8687, 13.707], [6.9623, 4.9767, 14.8826], [10.8826, 1.6205, 14.4628], [7.256, 10.8692, 10.0642], [4.7982, -4.9546, 10.0715], [8.1575, 6.8728, 11.2758], [3.8775, -0.9598, 11.2711], [10.0357, 7.9485, 12.4051], [1.9415, -2.006, 12.4689], [4.9238, -1.9451, 13.8123], [7.1346, 7.8658, 13.7606], [7.3371, 10.7563, 14.8394], [4.7058, -4.4868, 14.5571], [12.7541, -0.9816, 10.077], [5.2169, 6.9013, 10.0432], [13.6613, -4.9918, 11.2785], [15.7348, -0.9502, 11.2713], [15.6307, -4.0065, 12.4746], [13.8974, -2.0851, 12.4163], [16.6784, -1.9254, 13.6476], [12.7883, -3.9951, 13.7702], [12.9093, -1.5592, 14.5833], [5.2649, 6.7006, 14.8913], [12.9509, 4.9428, 10.0362], [10.5186, -10.8548, 10.0691], [13.8822, 0.9281, 11.2837], [9.6876, -6.8535, 11.2462], [15.8826, 1.887, 12.5529], [7.6751, -7.7351, 12.2579], [10.2313, -7.8704, 13.6057], [13.2509, 1.9959, 13.692], [13.2342, 4.2623, 14.5208], [10.5423, -11.5129, 15.0078], [3.0706, 2.9494, 10.0668], [11.5301, -8.8911, 11.3817], [0.0061, -0.0143, 12.4391], [3.026, -0.0442, 13.6519], [8.7808, -2.9505, 10.0798], [5.8206, -2.9519, 11.315], [5.6886, -5.9089, 12.5012], [8.6393, -5.8772, 13.6873], [8.6313, -2.7911, 14.8304], [8.9867, 2.9687, 10.0763], [6.026, 2.9616, 11.2997], [5.9211, -0.0193, 12.4371], [8.9394, 0.0207, 13.6717], [8.847, 3.076, 14.8125], [2.8568, -2.9608, 10.0529], [6.2324, 8.8716, 11.3126], [6.1354, 5.9195, 12.4429], [9.0772, 5.9463, 13.6709], [2.8002, -2.9017, 14.7862], [14.7023, -2.9766, 10.0701], [11.7403, -2.9696, 11.3531], [11.6217, -5.8888, 12.5515], [3.1561, 2.7754, 14.7686], [14.5089, -5.9642, 13.69], [8.5852, -8.8864, 10.1113], [11.9512, 2.9613, 11.3706], [11.877, 0.0316, 12.5903], [14.8821, -3.1376, 14.8112], [8.4521, -11.921, 13.6757]]}}}, {"form": 2, "energy, eV": {"r²SCAN": 0.05, "PBEsol": 0.0, "RPBE": 0.06}, "in r²SCAN": {"parts": [{"part": "Si vacancy", "site's depth under the top": 0.2}, {"part": "Si on Ti's site", "site's depth under the top": 0.0}], "the parts' distances from each other, from an antisite's lattice site": [2.5], "other atoms far off any site, with that distance": [["Si", 0.92], ["Si", 0.68], ["Si", 0.65]], "its vibrations' entropy over form 1's, in k": -0.6, "its share of these defects at 300 °C": 0.15}}, {"form": 3, "energy, eV": {"r²SCAN": 0.11, "PBEsol": 0.11, "RPBE": 0.11}, "in r²SCAN": {"parts": [{"part": "Ti vacancy", "site's depth under the top": 0.0}], "its vibrations' entropy over form 1's, in k": 0.1, "its share of these defects at 300 °C": 0.05}}, {"form": 4, "energy, eV": {"r²SCAN": 0.12, "PBEsol": 0.41, "RPBE": 0.22}, "in r²SCAN": {"parts": [{"part": "Si vacancy", "site's depth under the top": 0.2}, {"part": "Si on Ti's site", "site's depth under the top": 0.0}], "the parts' distances from each other, from an antisite's lattice site": [2.5], "other atoms far off any site, with that distance": [["Si", 1.36], ["Si", 1.25], ["Si", 1.18], ["Si", 0.74]], "its vibrations' entropy over form 1's, in k": -1.7, "its share of these defects at 300 °C": 0.01}}, {"form": 5, "energy, eV": {"r²SCAN": 0.16, "PBEsol": 0.66, "RPBE": 0.33}, "in r²SCAN": {"parts": [{"part": "Si vacancy", "site's depth under the top": 0.2}, {"part": "Ti vacancy", "site's depth under the top": 0.0}, {"part": "Si adatom", "height over the top": 0.14, "straight beneath": "no atom", "neighbours": {"Si": "1 at 2.23, 1 at 2.42", "Ti": "1 at 2.48, 1 at 2.56, 1 at 2.75"}}], "dumbbell": "Si and Si share Si's site, 2.42 Å apart.", "the parts' distances from each other": [2.5, 2.27, 4.27], "other atoms far off any site, with that distance": [["Si", 1.62], ["Si", 1.38], ["Si", 0.76], ["Si", 0.62]]}}, {"form": 6, "energy, eV": {"r²SCAN": 0.26, "PBEsol": 0.85, "RPBE": 0.45}, "in r²SCAN": {"parts": [{"part": "Si vacancy", "site's depth under the top": 0.2}, {"part": "Ti vacancy", "site's depth under the top": 0.0}, {"part": "Si adatom", "height over the top": 0.01, "straight beneath": "no atom", "neighbours": {"Si": "1 at 2.25, 1 at 2.43", "Ti": "1 at 2.49, 1 at 2.56, 1 at 2.69"}}], "dumbbell": "Si and Si share Si's site, 2.43 Å apart.", "the parts' distances from each other": [2.5, 2.21, 4.18], "other atoms far off any site, with that distance": [["Si", 1.62], ["Si", 1.51], ["Si", 1.35], ["Si", 1.25], ["Si", 0.75], ["Si", 0.69]]}}, {"form": 7, "energy, eV": {"r²SCAN": 0.29, "PBEsol": 0.37, "RPBE": 0.32}, "in r²SCAN": {"parts": [{"part": "Ti vacancy", "site's depth under the top": 0.0}], "other atoms far off any site, with that distance": [["Si", 1.14], ["Si", 0.75], ["Si", 0.62]]}}, {"form": 8, "energy, eV": {"r²SCAN": 0.31, "PBEsol": 0.38, "RPBE": 0.36}, "in r²SCAN": {"parts": [{"part": "Ti vacancy", "site's depth under the top": 0.0}], "other atoms far off any site, with that distance": [["Si", 0.64], ["Si", 0.64], ["Si", 0.64], ["Si", 0.64]]}}, {"form": 9, "energy, eV": {"r²SCAN": 0.34, "PBEsol": 0.76, "RPBE": 0.48}, "in r²SCAN": {"parts": [{"part": "Ti vacancy", "site's depth under the top": 0.0}], "other atoms far off any site, with that distance": [["Si", 1.95], ["Si", 1.44], ["Si", 0.65], ["Si", 0.63]]}}], "hops, with energies likewise": [{"hop": 1, "from form": 7, "to form": 9, "moves": ["Si goes 1.35 Å, from Si's site to off the sites"], "saddle, eV": {"r²SCAN": 0.4, "PBEsol": 0.66, "RPBE": 0.48}}, {"hop": 2, "from form": 7, "to form": 8, "moves": ["Si goes 1.77 Å, from off the sites to Si's site"], "saddle, eV": {"r²SCAN": 0.54, "PBEsol": 0.7, "RPBE": 0.57}}, {"hop": 3, "from form": 5, "to form": 9, "moves": ["Si goes 1.55 Å, from off the sites to Si's site", "Si goes 1.28 Å, from off the sites to Si's site"], "saddle, eV": {"r²SCAN": 0.55, "PBEsol": 1.01, "RPBE": 0.66}}, {"hop": 4, "from form": 7, "to form": 6, "moves": ["Si goes 1.61 Å, from Si's site to off the sites", "Si goes 1.49 Å, from Si's site to off the sites", "Si goes 1.45 Å, from Si's site to off the sites", "Si goes 1.32 Å, from Si's site to off the sites", "Si goes 0.66 Å"], "saddle, eV": {"r²SCAN": 0.57, "PBEsol": 0.94, "RPBE": 0.65}}, {"hop": 5, "from form": 5, "to form": 6, "moves": ["Ti goes 3.01 Å, from Ti's site to Ti's site", "Ti goes 2.91 Å, from Ti's site to Ti's site", "Si goes 1.53 Å, from Si's site to off the sites", "Si goes 2.02 Å, from off the sites to Si's site", "Si goes 1.63 Å, from Si's site to off the sites"], "r²SCAN Vineyard prefactor from form 1, THz": 5.6}], "directions": {"along [0-11]": {"the hops in one period of r²SCAN's route, each in some orientation and sense": [5, 4, 2, 2, 1, 3], "limiting hop": {"r²SCAN": 5, "PBEsol": 5, "RPBE": 5}, "form 1 isn't on this route, whose barrier from its own lowest form is, in eV": {"r²SCAN": 0.67, "PBEsol": 0.97, "RPBE": 0.64}, "limiting saddle, in r²SCAN": {"moving atoms": [{"element": "Ti", "off the straight line": 0.24, "neighbours": {"Si": "1 at 2.45, 1 at 2.49, 2 at 2.52, 1 at 2.60, 1 at 2.81", "Ti": "1 at 2.70, 1 at 2.99"}, "Bader charge": 1.14, "moment": -0.22}, {"element": "Ti", "off the straight line": 0.55, "neighbours": {"Si": "1 at 2.61, 1 at 2.63, 1 at 2.65, 1 at 2.67, 1 at 2.93, 1 at 3.01, 1 at 3.04", "Ti": "1 at 2.70"}, "Bader charge": 1.23, "moment": -0.29}, {"element": "Si", "off the straight line": 0.1, "neighbours": {"Si": "1 at 2.43, 1 at 2.45, 1 at 2.58, 1 at 2.64, 1 at 2.70", "Ti": "1 at 2.59, 1 at 2.78, 1 at 3.05"}, "Bader charge": -0.4}, {"element": "Si", "off the straight line": 0.11, "neighbours": {"Si": "1 at 2.36, 1 at 2.43, 1 at 2.98", "Ti": "1 at 2.49, 1 at 2.70, 1 at 2.93"}, "Bader charge": -0.54}, {"element": "Si", "off the straight line": 0.12, "neighbours": {"Si": "1 at 2.30, 1 at 2.47, 1 at 2.58", "Ti": "2 at 2.55, 1 at 2.80"}, "Bader charge": -0.73}], "structure": {"elements, in order": "Si36Ti18Si60Ti29", "positions": [[2.0328, 0.9618, 6.5], [4.098, 4.9573, 6.5], [3.994, 1.9978, 7.6947], [2.1368, 3.9213, 7.6947], [5.0982, 3.9213, 8.8893], [12.4621, -9.8404, 8.8893], [7.7475, -4.9573, 6.5], [9.8127, -0.9618, 6.5], [9.7087, -3.9213, 7.6947], [7.8515, -1.9978, 7.6947], [10.8129, -1.9978, 8.8893], [6.7473, -3.9213, 8.8893], [7.9556, 0.9618, 6.5], [10.0208, 4.9573, 6.5], [9.9168, 1.9978, 7.6947], [8.0596, 3.9213, 7.6947], [11.021, 3.9213, 8.8893], [6.9554, 1.9978, 8.8893], [8.1636, 6.8809, 6.5], [3.89, -0.9618, 6.5], [3.786, -3.9213, 7.6947], [1.9288, -1.9978, 7.6947], [4.8902, -1.9978, 8.8893], [7.1634, 7.9169, 8.8893], [13.6703, -4.9573, 6.5], [15.7355, -0.9618, 6.5], [15.6315, -3.9213, 7.6947], [13.7743, -1.9978, 7.6947], [5.3062, 9.8404, 8.8893], [12.6701, -3.9213, 8.8893], [13.8783, 0.9618, 6.5], [9.6047, -6.8809, 6.5], [9.5007, -9.8404, 7.6947], [7.6435, -7.9169, 7.6947], [10.6049, -7.9169, 8.8893], [12.8781, 1.9978, 8.8893], [11.5335, -8.8787, 6.5], [0.0, 0.0, 7.6947], [2.9614, 0.0, 8.8893], [5.8188, -2.9596, 6.5], [5.7147, -5.9191, 7.6947], [8.6761, -5.9191, 8.8893], [6.0268, 2.9596, 6.5], [5.9228, 0.0, 7.6947], [8.8842, 0.0, 8.8893], [6.2348, 8.8787, 6.5], [6.1308, 5.9191, 7.6947], [9.0922, 5.9191, 8.8893], [11.7415, -2.9596, 6.5], [11.6375, -5.9191, 7.6947], [3.1694, 5.9191, 8.8893], [11.9496, 2.9596, 6.5], [11.8455, 0.0, 7.6947], [14.8069, 0.0, 8.8893], [12.5493, -6.8963, 10.0454], [5.0128, 0.9701, 10.0477], [2.0537, 0.9638, 11.3238], [4.0983, 4.9525, 11.2819], [4.0212, 1.8641, 12.4244], [2.1106, 4.0023, 12.4276], [4.7296, 3.8498, 13.6315], [-0.1464, 3.1191, 13.7557], [12.7941, -7.1329, 14.9104], [4.995, 1.0062, 14.9082], [6.8339, -0.9535, 10.0341], [10.7197, -4.9235, 10.0836], [7.7173, -4.9728, 11.2874], [9.8041, -0.9311, 11.2762], [9.5869, -3.8818, 12.4831], [7.8255, -1.9352, 12.4036], [10.484, -1.8904, 13.7302], [6.6926, -4.8373, 14.9547], [6.6336, -0.7772, 14.9137], [10.4937, -4.4742, 14.7712], [7.033, 4.9381, 10.0618], [10.935, 0.9867, 10.0603], [7.9219, 0.9423, 11.2684], [10.0585, 4.9944, 11.289], [9.8176, 2.0003, 12.408], [8.1646, 3.8853, 12.3794], [10.9344, 4.0201, 13.8214], [6.9097, 1.8769, 13.8548], [6.9685, 4.3729, 14.4308], [10.8826, 1.4434, 14.5356], [7.2622, 10.857, 10.0926], [4.8083, -4.9647, 10.0398], [8.1252, 6.8443, 11.2629], [3.8916, -0.9664, 11.262], [10.2233, 7.7444, 12.3724], [1.8152, -1.863, 12.4914], [5.7338, -2.7407, 13.8003], [7.5847, 7.8994, 13.527], [7.3994, 11.5029, 14.9306], [4.4174, -4.5439, 14.8143], [12.7492, -0.9773, 10.0623], [5.2153, 6.8888, 10.067], [13.5802, -5.0012, 11.3082], [15.7971, -0.9019, 11.2781], [15.442, -3.929, 12.3774], [13.946, -1.9543, 12.3682], [16.857, -1.5231, 14.1609], [12.7565, -4.2145, 14.1475], [12.7469, -1.583, 14.4053], [5.3753, 7.6396, 14.3167], [12.969, 4.9343, 10.0636], [10.5191, -10.8683, 10.0327], [13.8723, 0.9437, 11.265], [9.6326, -6.8647, 11.2936], [15.8193, 2.0049, 12.4201], [7.7394, -7.9229, 12.4613], [10.4977, -6.8793, 15.1626], [13.095, 1.9495, 13.7106], [13.0951, 4.5469, 14.7243], [10.552, -10.8215, 14.9465], [3.0699, 2.9505, 10.0674], [11.5712, -8.9103, 11.2432], [0.0166, 0.1362, 12.4896], [2.2845, 2.2582, 14.3548], [8.7754, -2.9458, 10.065], [5.8044, -2.9421, 11.2183], [5.7501, -5.9453, 12.5643], [8.6381, -5.8901, 13.6841], [8.3628, -2.9252, 14.6905], [8.9901, 2.967, 10.0673], [5.9946, 2.9665, 11.3427], [5.9161, -0.0188, 12.442], [8.8164, 0.0585, 13.6859], [8.941, 2.9386, 14.8088], [2.8616, -2.9777, 10.1011], [6.2278, 8.8656, 11.3679], [6.1095, 5.8957, 12.5123], [9.0487, 5.8528, 13.6722], [3.1807, -0.1802, 13.6338], [14.6965, -2.9653, 10.0854], [11.7121, -2.9374, 11.3976], [11.5838, -5.9406, 12.6201], [3.2199, 5.939, 13.7254], [14.7932, -2.8905, 14.7311], [8.5773, -8.8822, 10.0634], [11.9637, 2.9567, 11.3595], [11.8345, 0.0145, 12.5222], [14.8121, 0.0118, 13.691], [8.8268, -8.834, 14.743]]}}}, "across [0-11]": "The search found no route that advances without end."}, "in a cell of 96 sites, which isn't used": {"effective formation energy, eV": {"PBEsol": -0.82, "RPBE": -0.86}, "migration barrier, eV": {"along [0-11]": {"PBEsol": 1.69, "RPBE": 1.51}}}, "for reference, copper's vacancy on (111), calculated alike": {"migration barrier, eV": {"r²SCAN": 0.74, "PBEsol": 0.75, "RPBE": 0.63}, "activation energy, with its formation, eV": {"r²SCAN": 1.61, "PBEsol": 1.68, "RPBE": 1.35}}, "doubts": ["No wider cell was run, for its cost.", "In r²SCAN the Ti vacancy on (100) forms for under 0.15 eV, so in equilibrium this face wouldn't stay as it was cut.", "Some of these results are doubtful; see the notes after them."], "notes_on_the_results": {"doubts": ["The potential's search left paths untried or unsettled that might be lower.", "Its lowest form, or one on its route, disturbs atoms half a cell apart, and so feels its own image. A larger cell could change its energies by more than in our tests. ", "That may come from the cell, or from a form or route that one search missed.", "In r²SCAN the Si adatom on (100) forms for under 0.15 eV, so in equilibrium this face wouldn't stay as it was cut.", "In r²SCAN the Ti adatom on (100) forms for under 0.15 eV, so in equilibrium this face wouldn't stay as it was cut."]}, "run_times": ["r²SCAN relaxation of the crystal, and its stresses in each functional, in the DFT code (6 atoms): 114 s on 16 vCPUs (AMD EPYC).", "r²SCAN relaxation of the clean face in the DFT code (24 atoms): 25 s on 16 vCPUs (AMD EPYC).", "r²SCAN relaxation, 20 runs (95 to 144 atoms): 9 to 19 s each on one H100.", "r²SCAN single point, with a search for lower electronic states, in the DFT code, 25 runs (95 to 144 atoms): 28 to 174 s each on one H100.", "PBEsol single point, with a search for lower electronic states, in the DFT code, 25 runs (95 to 144 atoms): 13 to 25 s each on one H100.", "RPBE single point, with a search for lower electronic states, in the DFT code, 25 runs (95 to 144 atoms): 13 to 26 s each on one H100.", "r²SCAN vibrations in the DFT code, 2 runs (96 to 144 atoms): 58 to 73 s each on one H100.", "search for forms and paths on a learned potential, 2 runs (95 to 143 atoms): 13,760 to 15,391 s each on 16 vCPUs (Intel Xeon).", "r²SCAN single points on proposed structures in the DFT code, 10 runs (95 atoms): 149 to 565 s each on 16 vCPUs (AMD EPYC, Intel Xeon).", "r²SCAN climbing-image elastic band in the DFT code, 11 runs (95 to 143 atoms): 21 to 122 s each on one H100.", "r²SCAN vibrations, for some of the atoms, in the DFT code, 20 runs (95 to 143 atoms): 79 to 147 s each on one H100.", "r²SCAN single points on proposed structures in the DFT code, 13 runs (143 atoms): 8 to 24 s each on one H100.", "search for forms and paths on a learned potential (143 atoms): 7,973 s on 32 vCPUs (AMD EPYC)."]}